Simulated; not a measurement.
{"formula": "Ba2YbRuO6", "space_group": "Fm-3m", "property": "band gap", "method": {"name": "HSE06, without phonons or spin–orbit coupling", "program": "dft", "known_error": "In our one test on a magnet of a 4d or 5d metal HSE06's gap was about 2 eV wider than the measured one, and in 44 magnetic insulators of 3d metals it missed by 0.7 eV on average."}, "notes": ["Whether the gap is direct is judged in the zone of the magnetic cell, which is twice as large as the crystal's primitive cell and folds its bands.", "HSE06 with spin–orbit coupling isn't set up here for magnets.", "Spin–orbit coupling, which is left out, splits a partly filled f shell, and may change this gap markedly.", "The remaining notes are on the crystal's structure and ground state.", "r²SCAN binds trivalent Yb too weakly, by about 0.6 eV for each Yb atom beyond its usual error, and divalent YbCl₂ by 0.4, in our tests against measurement. It also puts Yb's filled 4f levels too high, which narrows the gap of a compound of divalent Yb or closes it.", "r²SCAN can choose the wrong magnetic order, or give one to a crystal that really has none."], "caution": "Some of these results are doubtful; see the notes after them.", "structure": {"cell": {"a": 8.292}, "sites": [["Ba", "8c", 0.25, 0.25, 0.25], ["Yb", "4a", 0, 0, 0], ["Ru", "4b", 0.5, 0.5, 0.5], ["O", "24e", 0.264, 0, 0]], "relaxed_in": "r²SCAN", "starting_structure": "a calculated one from the Materials Project"}, "values": {"band_gap_eV": 2.19, "gap_type": "indirect", "least_direct_gap_eV": 2.32, "band_gap_with_spin_orbit_eV": null}, "ground_state": {"method": "r²SCAN", "program": "dft", "energy_above_hull_meV_per_atom": 0, "band_gap_eV": 0.56, "magnetic_order": "antiferromagnetic"}, "notes_on_the_results": {"notes": ["HSE06 can hold up moments and open a false gap in a compound of a 4d or 5d metal that is really a metal, as many ruthenates and molybdates are.", "The remaining notes are on the crystal's structure and ground state.", "A distortion to a lower symmetry shifts atoms by up to 0.02 Å, which is averaged out in the structure that is given.", "The ground state leaves out spin–orbit coupling, which is strong on Ru, and can change or remove the moments, and with them the order and any gap."]}, "run_times": {"this_property": ["HSE06 single point with band energies (20 atoms, 24 k-points, bands at 5 k-points, spin-polarised): 19 min on 16 vCPUs (AMD EPYC)."]}}